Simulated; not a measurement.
{"formula": "Hf4NiCuAs2", "space_group": "Pm", "property": "relaxed structure and formation energy", "method": {"name": "r²SCAN", "program": "dft", "known_error": "On magnetic metals in our tests, it missed measured formation enthalpies by 0.08 eV per atom and volumes by 2% on average. Its competing phases and elements may have used any of our builds. Put on one zero, their energies agreed within 0.13 meV per atom in nine of ten, but about one magnetic run in fifty ended in another state."}, "notes": ["A learned potential took the relaxation's first steps, and DFT finished it. No distortion of lower symmetry was looked for, except any that an order of spins or orbitals brings, so the crystal may be unstable against one.", "The values with spin–orbit coupling rest on a further run, with no atom moved and the spins started along c. All the others leave it out.", "The hull is built from a list of measured and predicted phases of these elements, in the same method. Most of those were relaxed by a learned potential and then loosely by DFT, which in a few left the potential's cell as it was.", "In our tests the cohesive energies of 22 transition metals missed by 0.4 eV per atom on average, and a compound carries its elements' errors in proportion.", "The states at the Fermi level are averaged over about 0.1 eV.", "A label such as Hf1 counts that element's sites, in the structure's order.", "Our list of phases has no other structure of this formula, so none was compared."], "caution": "Some of these results are doubtful; see the notes after them.", "structure": {"cell": {"a": 5.278, "b": 3.659, "c": 7.577, "beta": 109.68}, "sites": [["Hf", "1a", 0, 0, 0], ["Hf", "1a", 0.4845, 0, 0.4995], ["Hf", "1b", 0.0663, 0.5, 0.6541], ["Hf", "1b", 0.5416, 0.5, 0.1349], ["Ni", "1a", 0.4078, 0, 0.8632], ["Cu", "1b", 0.1404, 0.5, 0.2822], ["As", "1a", 0.9024, 0, 0.3634], ["As", "1b", 0.6398, 0.5, 0.7825]], "relaxed_in": "r²SCAN", "before_relaxation": {"source": "a calculated one from the Open Quantum Materials Database", "space_group": "Pm", "cell": {"a": 5.303, "b": 3.684, "c": 7.594, "beta": 110.19}, "sites": [["Hf", "1a", 0, 0, 0], ["Hf", "1a", 0.4873, 0, 0.4995], ["Hf", "1b", 0.0645, 0.5, 0.6561], ["Hf", "1b", 0.5407, 0.5, 0.136], ["Ni", "1a", 0.4088, 0, 0.8658], ["Cu", "1b", 0.1414, 0.5, 0.282], ["As", "1a", 0.9042, 0, 0.3646], ["As", "1b", 0.6393, 0.5, 0.7829]]}}, "values": {"formation_energy_eV_per_atom": -0.776, "energy_above_hull_meV_per_atom": 9, "cohesive_energy_eV_per_atom": 5.74, "band_gap_eV": 0.0, "states_at_fermi_level_per_eV_per_atom": 0.57, "unenhanced_sommerfeld_coefficient_mJ_per_K2_per_mol_of_atoms": 1.34, "density_g_per_cm3": 11.89, "volume_Å3_per_atom": 17.22, "magnetic_order": "ferromagnetic", "kind_of_order_is_decided_in_this_method": false, "net_moment_μB_per_formula_unit": 0.27, "formation_energy_with_spin_orbit_eV_per_atom": -0.776, "band_gap_with_spin_orbit_eV": 0.0, "states_at_fermi_level_with_spin_orbit_per_eV_per_atom": 0.58, "dimensions_of_bonding": 3, "is_polar": true, "nearest_neighbours_Å": {"Ni–As": 2.39, "Cu–As": 2.41, "Hf–Ni": 2.67, "Hf–Cu": 2.71}, "neighbours": {"Hf1": "2 Ni at 2.68 and 2.94 Å, 2 Cu at 2.72 Å, 3 As (2 at 2.75 and 1 at 2.97 Å) and 8 Hf at 3.25 to 3.66 Å", "Hf2": "2 Cu at 2.71 Å, 4 As (3 at 2.73 and 1 at 2.89 Å), 1 Ni at 2.92 Å and 8 Hf at 3.37 to 3.66 Å", "Hf3": "2 Ni at 2.68 Å, 4 As (1 at 2.74, 2 at 2.77 and 1 at 2.85 Å), 1 Cu at 2.97 Å and 9 Hf at 3.31 to 3.66 Å", "Hf4": "2 Ni at 2.67 Å, 2 Cu at 2.71 and 2.98 Å, 3 As (2 at 2.78 and 1 at 2.89 Å) and 9 Hf at 3.25 to 3.66 Å", "Ni": "2 As at 2.39 Å (100° apart) and 7 Hf at 2.67 to 2.94 Å", "Cu": "2 As at 2.41 Å (99° apart) and 7 Hf at 2.71 to 2.98 Å", "As1": "2 Cu at 2.41 Å (99° apart) and 7 Hf at 2.73 to 2.97 Å", "As2": "2 Ni at 2.39 Å (100° apart) and 7 Hf at 2.73 to 2.89 Å"}, "shortest_distances_of_other_pairs_Å": {"Ni–Ni": 3.66, "Cu–Cu": 3.66}, "lowest_mixture_of_other_formulas": [{"formula": "Hf2NiAs", "space_group": "P2_1/m", "share_of_atoms": 0.5, "formation_energy_eV_per_atom": -0.86, "structure_is_by_analogy": true}, {"formula": "Hf3As2", "space_group": "Pnma", "share_of_atoms": 0.179, "formation_energy_eV_per_atom": -1.02, "structure_is_from": "the Materials Project"}, {"formula": "Hf2As", "space_group": "Pnnm", "share_of_atoms": 0.161, "formation_energy_eV_per_atom": -0.904, "structure_is_from": "the Materials Project"}, {"formula": "Hf2Cu7", "space_group": "C2/m", "share_of_atoms": 0.161, "formation_energy_eV_per_atom": -0.168, "structure_is_by_analogy": true}], "energy_above_that_mixture_meV_per_atom": 9}, "notes_on_the_results": {"notes": ["Through their 3 As, Hf1 and Hf4 each share edges with 3 Hf, and corners with 12 Hf (Hf–As–Hf 74 to 153°). Through their 4 As, Hf2 and Hf3 each share edges with 5 Hf, and corners with 14 Hf (Hf–As–Hf 74 to 153°). That count leaves out Ni and Cu.", "The formation energy is relative to hcp Hf, ferromagnetic fcc Ni, fcc Cu and black As (not its usual form).", "The magnetic order is undecided, since the lowest states are too close to rank with confidence. DFT often gives a metal weak moments that the real one lacks, so this one's may not be real."]}, "run_times": {"relaxation_and_ground_state": ["The learned potential PET-OMat, first guess at the structure, which DFT may not use (8 atoms): 8 s on 4 vCPUs (AMD EPYC).", "r²SCAN single point, 7 runs (8 atoms): from 27 s (240 k-points, light settings) to 68 s (240 k-points, spin-polarised, light settings) on 4 vCPUs (AMD EPYC), summing to 4.7 min.", "r²SCAN single point, 8 runs: from 18 s (8 atoms, 630 k-points) to 70 s (8 atoms, 630 k-points, spin-polarised) on 16 vCPUs (AMD EPYC), summing to 5.3 min.", "r²SCAN relaxation (8 atoms, 270 k-points, spin-polarised, 5 steps): 46 s on 16 vCPUs (AMD EPYC).", "r²SCAN single point with band energies (8 atoms, 630 k-points, bands at 452 k-points, spin-polarised): 91 s on 16 vCPUs (AMD EPYC).", "r²SCAN single point with density of states (8 atoms, 150 k-points, 1,200-point k-mesh for the density of states, spin-polarised): 37 s on 16 vCPUs (AMD EPYC).", "r²SCAN+SOC single point with density of states (8 atoms, 150 k-points, 1,200-point k-mesh for the density of states): 2.4 min on 16 vCPUs (AMD EPYC).", "Together these used 3.1 vCPU-hours."]}}